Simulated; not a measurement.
{"formula": "Sr2InRuO6", "space_group": "Fm-3m", "property": "relaxed structure and formation energy", "method": {"name": "r²SCAN", "program": "dft", "known_error": "On oxides and halides in our tests, it missed measured formation enthalpies by 0.07 eV per atom and volumes by 1% on average. Its competing phases and elements may have used any of our builds. Put on one zero, their energies agreed within 0.13 meV per atom in nine of ten, but about one magnetic run in fifty ended in another state."}, "notes": ["A learned potential took the relaxation's first steps, and DFT finished it. No distortion of lower symmetry was looked for, except any that an order of spins or orbitals brings, so the crystal may be unstable against one.", "The hull is built from a list of measured and predicted phases of these elements, in the same method. Most of those were relaxed by a learned potential and then loosely by DFT, which in a few left the potential's cell as it was.", "In our tests the cohesive energies of 22 transition metals missed by 0.4 eV per atom on average, and a compound carries its elements' errors in proportion.", "Its gap is called direct or indirect in the zone of the magnetic cell, which is twice as large as the crystal's primitive cell and folds its bands.", "The calculation leaves out spin–orbit coupling, which is strong on Ru, and can change or remove the moments, and with them the order and any gap.", "r²SCAN can choose the wrong magnetic order, or give one to a crystal that really has none."], "caution": "Some of these results are doubtful; see the notes after them.", "values": {"formation_energy_eV_per_atom": -2.187, "energy_above_hull_meV_per_atom": 34, "cohesive_energy_eV_per_atom": 5.12, "band_gap_eV": 1.17, "gap_is_direct": false, "least_direct_gap_eV": 1.46, "density_g_per_cm3": 6.15, "volume_Å3_per_atom": 13.16, "magnetic_order": "antiferromagnetic", "kind_of_order_is_decided_in_this_method": true, "net_moment_μB_per_formula_unit": 0.0, "dimensions_of_bonding": 3, "is_polar": false, "nearest_neighbours_Å": {"Ru–O": 1.93, "In–O": 2.1, "Sr–O": 2.86}, "neighbours": {"Sr": "12 O at 2.86 Å [SrO₁₂ cuboctahedron]", "In": "6 O at 2.10 Å [InO₆ octahedron]", "Ru": "6 O at 1.93 Å [RuO₆ octahedron]", "O": "1 Ru at 1.93 Å, 1 In at 2.10 Å (Ru–O–In 180°) and 4 Sr at 2.86 Å"}, "shortest_distances_of_other_pairs_Å": {"Sr–In": 3.5, "Sr–Ru": 3.5}, "lowest_mixture_of_other_formulas": [{"formula": "Sr4Ru2O9", "space_group": "P321", "share_of_atoms": 0.75, "formation_energy_eV_per_atom": -2.319, "structure_is_from": "the Materials Project"}, {"formula": "In2O3", "space_group": "Ia-3", "share_of_atoms": 0.25, "formation_energy_eV_per_atom": -1.851, "structure_is_from": "the Materials Project"}], "energy_above_that_mixture_meV_per_atom": 15}, "structure": {"cell": {"a": 8.074}, "sites": [["Sr", "8c", 0.25, 0.25, 0.25], ["In", "4a", 0, 0, 0], ["Ru", "4b", 0.5, 0.5, 0.5], ["O", "24e", 0.2604, 0, 0]], "relaxed_in": "r²SCAN", "before_relaxation": {"source": "a calculated one from the Alexandria database", "space_group": "Fm-3m", "cell": {"a": 8.177}, "sites": [["Sr", "8c", 0.25, 0.25, 0.25], ["In", "4a", 0, 0, 0], ["Ru", "4b", 0.5, 0.5, 0.5], ["O", "24e", 0.26, 0, 0]]}}, "notes_on_the_results": {"notes": ["Through its 12 O, Sr shares faces with 6 Sr, 4 In and 4 Ru, and corners with 12 Sr. Through its 6 O, In shares faces with 8 Sr, and corners with 6 Ru. Through its 6 O, Ru shares faces with 8 Sr, and corners with 6 In.", "The formation energy is relative to fcc Sr (ferromagnetic in r²SCAN, unlike the real metal; the moments lower that metal by about 8 meV per Sr atom), tetragonal In, hcp Ru and O₂ molecules.", "The crystal lies 34 meV per atom above another structure of this formula, one from our own calculations in space group P2_1/c. That structure has a formation energy of −2.221 eV per atom and 13.0 Å³ per atom, and is listed with 20 atoms in its primitive cell. On its own mesh of k-points, that structure's gap is 1.4 eV in r²SCAN (a full calculation may find another magnetic order, and a gap that differs by about 1 eV).", "Without a U, the gap in r²SCAN of a compound with moments on an open d shell can be several times too narrow."]}, "run_times": {"relaxation_and_ground_state": ["The learned potential PET-MAD, first guess at the structure, which DFT may not use (10 atoms): 16 s on 4 vCPUs (AMD EPYC).", "r²SCAN single point, 7 runs: from 5 s (10 atoms, 4×4×4 k-mesh, light settings) to 12 s (20 atoms, 32 k-points, spin-polarised, light settings) on 4 vCPUs (AMD EPYC), summing to 65 s.", "r²SCAN single point (20 atoms, 150 k-points, spin-polarised): 9 s on 16 vCPUs (AMD EPYC).", "r²SCAN relaxation (10 atoms, 4×4×4 k-mesh, spin-polarised, 5 steps): 11 s on 4 vCPUs (AMD EPYC).", "r²SCAN single point with band energies, 2 runs (20 atoms, 150 k-points, spin-polarised): 15 s (bands at 22 k-points) and 17 s (bands at 45 k-points) on 16 vCPUs (AMD EPYC).", "Together these used 17 vCPU-minutes."]}}